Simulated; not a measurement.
{"formula": "Cu2MgSbSe4", "space_group": "I-42m", "property": "Mössbauer parameters", "of": {"nucleus": "121Sb"}, "method": {"name": "r²SCAN+rVV10", "program": "dft", "known_error": "In our tests its isomer shifts missed 16 measured ones by 0.5 mm/s on average, and its quadrupole couplings missed 83 measured ones of various elements, three of them Sb's, by 10% in the median."}, "notes": ["The parameters are for atoms at rest. Velocities are for the γ ray of 37.13 keV. The coupling is eQVzz, for the ground level's tabulated quadrupole moment Q of −543 mb (Stone, IAEA, INDC(NDS)-0833, 2021).", "The isomer shift is against InSb, from the density at the nucleus by a straight line that is fitted to the measured shifts of 16 sites. In our tests that line put InSb itself at +0.47 mm/s, and not at zero. How well it ranks similar crystals hasn't been tested.", "Spin–orbit coupling is left out, which can move the gradients at and beside Sb. In our tests it moved some heavy elements' by next to nothing, and Bi's in Bi₂Se₃ by over half."], "values": {"sites": {"Sb": {"isomer_shift_mm_per_s": -5.38, "quadrupole_coupling_mm_per_s": -1.11, "Vzz_1e21_V_per_m2": 2.53, "asymmetry": 0, "Vzz_axis": "along c"}}}, "structure": {"cell": {"a": 5.817, "c": 11.533}, "sites": [["Cu", "4d", 0, 0.5, 0.25], ["Mg", "2a", 0, 0, 0], ["Sb", "2b", 0, 0, 0.5], ["Se", "8i", 0.2411, 0.2411, 0.1418]], "relaxed_in": "r²SCAN+rVV10", "starting_structure": "a calculated one from the Alexandria database"}, "ground_state": {"method": "r²SCAN+rVV10", "program": "dft", "energy_above_hull_meV_per_atom": 98, "magnetic_order": "none"}, "notes_on_the_results": {"notes": ["By Löwdin's projections, Sb's valence shell holds 1.82 s and 2.52 p electrons, of which the p orbital along the axis of Vzz holds 0.81 electrons, and the two across it 0.86 each on average. These counts move charge from anions to cations, so they compare only between sites with like neighbours, and to about 0.03 electron. In our tests an imbalance of under 0.2 electron followed the gradient poorly. In a few test crystals an s electron was worth about −19 mm/s of shift, and a p electron +1."]}, "run_times": {"this_property": ["r²SCAN+rVV10 single point with electric field gradients, 2 runs (8 atoms): 14 s (972 k-points) and 24 s (2,025 k-points) on 16 vCPUs (AMD EPYC).", "r²SCAN+rVV10 single point (8 atoms, 432 k-points): 49 s on 4 vCPUs (AMD EPYC).", "Together these used 13 vCPU-minutes."]}}